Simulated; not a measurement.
{"formula": "Cs2IrOCl5", "space_group": "Cmcm", "property": "orbital make-up of the electronic states", "method": {"name": "r²SCAN+rVV10, with Löwdin's projections of the states", "program": "our DFT code", "known_error": "In our tests on 61 crystals, our DFT code and VASP agreed within 0.05 eV on a centre and 1 point on a share nine times in ten, but another choice of orbitals often changes a share by 10 to 60% of itself, and typically moves a centre by 0.1 eV, or by 0.3 for an early metal's d and 0.7 for a metal's p."}, "notes": ["Our DFT code projects the states on free atoms' orbitals, made orthogonal by Löwdin's method, and our own script averages over energy, so counts and shares are approximate.", "A shell's centre is the mean energy of the middle 80% of its filled states, over all its element's atoms, and its marks are the means around their 10% and 90% points. Its count includes its share of the bonds, so a formally empty shell has one too.", "What a shell has below the lowest energy that is counted, as in the 2s bands of N, O and F, is left out, so its count can be short.", "Energies are from the valence-band top, and states are counted down to −12 eV, or −17 for Cs 5p. A shell may have gaps between its marks, so its centre is a mean and needn't be a level. Weight in a distant band can pull a mark far out, and the centre too.", "The shares of the highest filled and the lowest empty state are means over any states that are degenerate with them. Those within 0.3 eV can differ, since a flatter band nearby can outweigh that state.", "The rest of the states lies in shells that aren't named, such as most elements' outer s, or in no orbital, as between the atoms. Most metals' empty p shells aren't projected on, so their neighbours' counts and shares take in part of that weight.", "The empty d shell of Cs isn't projected on, so the other atoms' shares take in part of that weight.", "These states are calculated without spin–orbit coupling, which would split Cs 5p and Ir 5d.", "The remaining notes are on the crystal's structure and ground state.", "Without a U, the gap in r²SCAN+rVV10 of a compound with moments on an open d shell can be several times too narrow.", "The magnetic orders were compared without spin–orbit coupling, which is strong on Ir, and can change which is lowest.", "r²SCAN+rVV10 can choose the wrong magnetic order, or give one to a crystal that really has none."], "caution": "The crystal's structure or ground state is in some doubt; see the notes after the results.", "structure": {"cell": {"a": 7.086, "b": 16.304, "c": 8.526}, "sites": [["Cs", "4c", 0, 0.0316, 0.25], ["Cs", "4c", 0, 0.7255, 0.25], ["Ir", "4c", 0, 0.3896, 0.25], ["O", "4c", 0, 0.4987, 0.25], ["Cl", "4c", 0, 0.2419, 0.25], ["Cl", "16h", 0.2351, 0.3832, 0.0554]], "relaxed_in": "r²SCAN+rVV10", "starting_structure": "a calculated one from the Materials Project"}, "values": {"filled_shells": {"Cs 5p": {"electrons_per_atom": 6.0, "centre_eV": -6.55, "lower_mark_eV": -6.9, "upper_mark_eV": -5.8}, "Ir 5d": {"electrons_per_atom": 6.8, "centre_eV": -3.38, "lower_mark_eV": -5.4, "upper_mark_eV": -0.1}, "O 2p": {"electrons_per_atom": 4.5, "centre_eV": -3.37, "lower_mark_eV": -5.4, "upper_mark_eV": -0.5}, "Cl 3p": {"electrons_per_atom": 5.5, "centre_eV": -2.04, "lower_mark_eV": -4.6, "upper_mark_eV": -0.7}}, "shares_within_0.3_eV_of_the_valence_band_top_percent": {"Ir 5d": 46, "Cl 3p": 36, "O 2p": 16, "the rest": 2}, "shares_within_0.3_eV_of_the_conduction_band_bottom_percent": {"O 2p": 47, "Ir 5d": 42, "Cl 3p": 8, "the rest": 3}, "shares_of_the_highest_filled_state_percent": {"Ir 5d": 47, "Cl 3p": 41, "O 2p": 11, "the rest": 2}, "shares_of_the_lowest_empty_state_percent": {"O 2p": 44, "Ir 5d": 43, "Cl 3p": 9, "the rest": 4}}, "ground_state": {"method": "r²SCAN+rVV10", "program": "our DFT code", "energy_above_hull_meV_per_atom": 34, "magnetic_order": "antiferromagnetic"}, "notes_on_the_results": {"notes": ["The highest energy at which Cs 5p holds most of the states is −6.22 eV, and the next band begins 0.65 eV above that.", "The remaining notes are on the crystal's structure and ground state.", "By the formula's charges, its Ir has four 5d electrons, and in an octahedron spin–orbit coupling usually leaves such an ion with no moment (J = 0). So the real crystal may well have no moments on Ir, and no order of them. In our tests K₂OsBr₆ and Ba₂YIrO₆ kept their moments even with the coupling, though both are really non-magnetic (Warzanowski et al., doi:10.1103/PhysRevB.108.125120, 2023; and Hammerath et al., arXiv:1707.06027, 2017)."]}, "run_times": {"this_property": ["Our DFT code, r²SCAN+rVV10 single point with density of states (36 atoms, 3×3×3 k-mesh, 245-point k-mesh for the density of states, spin-polarised): 6.7 min on 16 vCPUs (AMD EPYC)."]}}